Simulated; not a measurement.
{"formula": "Cu3Zn(OH)6Cl2", "space_group": "P-3m1", "property": "refractive index and optical absorption", "method": {"name": "r²SCAN+rVV10 by independent particles, moved to HSE06's gap, without excitons, local fields, phonons or spin–orbit coupling", "program": "dft", "known_error": "We have no test on magnets, and in our tests on 54 other crystals with direct gaps over 1.2 eV, it missed the refractive index measured below the gap by 3% on average."}, "notes": ["The onsets share the error of HSE06's gap. In our tests on nine magnetic oxides of copper, HSE06's gap was always wider than the measured one, by 1.4 eV on average.", "Coordinates of k are in the reciprocal axes of the conventional cell.", "The remaining notes are on the crystal's structure and ground state.", "Without a U, the gap in r²SCAN+rVV10 of a compound with moments on an open d shell can be several times too narrow.", "r²SCAN+rVV10 can choose the wrong magnetic order, or give one to a crystal that really has none."], "caution": "Some of these results are doubtful; see the notes after them.", "values": {"refractive_index_at_long_wavelengths": 1.76, "electronic_permittivity": 3.09, "refractive_index_at_589_nm": 1.79, "refractive_index_at_589_nm_by_polarisation": {"across c": 1.8, "along c": 1.77}, "birefringence_at_long_wavelengths": 0.013, "birefringence_at_589_nm": 0.022, "abbe_number": 35, "onset_of_direct_absorption_at_1_per_μm_eV": 4.13, "onset_above_band_gap_eV": 0.33, "onset_of_direct_absorption_at_10_per_μm_eV": 5.2, "direct_absorption_at_589_nm_per_μm": 0, "efficiency_of_an_ideal_solar_cell_0.5_μm_thick_by_direct_absorption_percent": 0.0}, "structure": {"cell": {"a": 6.235, "c": 5.693}, "sites": [["Cu", "3e", 0.5, 0, 0], ["Zn", "1a", 0, 0, 0], ["O", "6i", 0.1769, 0.8231, 0.1566], ["H", "6i", 0.1979, 0.8021, 0.3232], ["Cl", "2d", "1/3", "2/3", 0.6292]], "relaxed_in": "r²SCAN+rVV10", "starting_structure": "a calculated one from the Open Quantum Materials Database"}, "ground_state": {"method": "r²SCAN+rVV10", "program": "dft", "energy_above_hull_meV_per_atom": 6, "magnetic_order": "ferromagnetic", "kind_of_order_is_decided_in_this_method": false}, "notes_on_the_results": {"notes": ["Every transition is moved up by 2.52 eV, which makes the least direct gap 4.02 eV, as in HSE06. The band gap in HSE06 is 3.81 eV, and without a phonon or the flip of a spin nothing is absorbed between the two.", "The transition across r²SCAN+rVV10's least direct gap, at a point near k = (0, 0.49, 0.09), is forbidden or nearly so: its Kane energy 2|p|²/m is under 0.01 eV. No transition at that point up to 3.0 eV higher has a mean Kane energy of 1 eV.", "The polarisations' onsets lie close together: their spread, from where one reaches 1 per μm to where all do, is 0.03 eV.", "Up to 11 eV, the mean ε₂, smoothed, has peaks of 0.49 at 4.4 eV, 3.0 at 5.5 eV, 2.0 at 7.8 eV and 3.2 at 10.7 eV.", "The shift exceeds the gap that it corrects, so the strength of the absorption near the edge is uncertain. Where that absorption is strong, the index is uncertain too, even at long wavelengths. In a magnet one shift for all transitions is crude, and those within an ion's own shell, which colour many such crystals, are missing. Local fields would lower the index and the absorption most for light polarised perpendicular to its layers. In our tests on four layered semiconductors, that index less the one within the layers was 0.2 to 0.6 too high, so a large birefringence may be half the real one, and a small one many times too small or of the wrong sign.", "The remaining notes are on the crystal's structure and ground state.", "The crystal lies 6 meV per atom above another structure of this formula, a measured one (COD 9013943) in space group R-3m.", "The magnetic order is undecided, since the lowest states are too close to rank with confidence."]}, "run_times": {"this_property": ["HSE06 single point with band energies (18 atoms, 48 k-points, bands at 1 k-point, spin-polarised): 45 s on 16 vCPUs (AMD EPYC).", "r²SCAN+rVV10 single point with independent-particle optics, 2 runs (18 atoms, 288 k-points, spin-polarised): 27 s (1 k-point for the optics, 23 empty bands) and 3.6 min (46 empty bands) on 16 vCPUs (AMD EPYC).", "Together these used 77 vCPU-minutes."]}}